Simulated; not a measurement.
{"formula": "CoRu3Ga4", "space_group": "P4/mmm", "property": "altermagnetism and spin splitting", "method": {"name": "r²SCAN", "program": "dft", "known_error": "Its classing of a given order agreed with a second analysis for all 137 antiferromagnets in our tests, so it is as sure as the calculated order and structure."}, "notes": ["In the calculated order, spins are opposed in half of the Co–Co pairs at 2.98 Å and in all at 4.21 Å. The real crystal's pattern can be another.", "The remaining notes are on the crystal's structure and ground state.", "r²SCAN puts the magnetic metals Cr, Fe and Co too low in energy beside many of their compounds, so one that has been made can seem unstable, most of all where that element is among its competing phases.", "r²SCAN can give a metal moments that are too large, or that the real one lacks, and can choose the wrong order."], "caution": "The crystal's structure or ground state is in some doubt; see the notes after the results.", "structure": {"cell": {"a": 2.976, "c": 11.815}, "sites": [["Co", "1a", 0, 0, 0], ["Ru", "1b", 0, 0, 0.5], ["Ru", "2g", 0, 0, 0.2427], ["Ga", "2h", 0.5, 0.5, 0.1177], ["Ga", "2h", 0.5, 0.5, 0.372]], "relaxed_in": "r²SCAN", "starting_structure": "a calculated one from the Alexandria database"}, "values": {"is_altermagnet": false, "largest_spin_moment_within_a_sphere_μB": 0.89}, "ground_state": {"method": "r²SCAN", "program": "dft", "energy_above_hull_meV_per_atom": 43, "magnetic_order": "antiferromagnetic"}, "notes_on_the_results": {"notes": ["It isn't an altermagnet, since a translation takes one spin's atoms to the other's, which makes the two spins' bands the same at every k-point. None of the orders that were searched is one.", "The remaining notes are on the crystal's structure and ground state.", "In its magnetic order, a distortion strains the crystal by up to 0.5%, which is averaged out in the structure that is given."]}}